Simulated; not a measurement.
{"material": "Cmcm SrSn(010) on P6/mmm ThIr₅(11-21)", "family": "joints between two conductors", "design": {"substrate": "ThIr5", "film": "SrSn", "fit": 1}, "method": "One abrupt interface between two stoichiometric slabs in vacuum, at 0 K, with the film strained to the substrate. Indices are on the axes of each space group's standard setting. Each crystal was relaxed beforehand in r²SCAN+rVV10 in VASP. The learned potential PET-MAD ranked its faces and endings, and with D3 chose the arrangement, and but for magnetic metals and some other magnets set the film's thinning and inner displacements and each slab's far face, which DFT holds as they are. r²SCAN+rVV10 in our DFT code (PAW, 480 eV, dipole correction) relaxed up to 6 Å on each side of the interface, and the same atoms of each slab alone, for up to three pairs of endings. The values are those of the pair with the highest work of separation less the cost of its two cuts, which is the potential's less what the bare slabs gain in DFT.", "check_against_measurements": {"summary": "The works were compared with published values for 30 pairs. The 6 pairs of solid elements, whose values rest on estimated surface energies, were 0.27 J/m² off (root mean square), but the 24 of a metal on a carbide, nitride or boride, mostly measured as liquid drops and then raised by 28% (the median by which the solid metals' calculated surface energies exceed their liquids' measured surface tensions), were 1.3 J/m² too high on average, and their differences hardly beat predicting none (1.15 against 1.26 J/m²). The work functions of 41 faces, nearly all of elements, were 0.31 eV off, and 0.11 eV too low on average. Works between other compounds, and the distance, are unchecked. About a fifth of the library was added after this comparison: most of its magnets, ordered alloys and semimetals, every crystal of over 24 atoms, and those with Pr, Nd or a noble gas.", "properties": {"work of separation": {"bar": "missed, with an error in a change of 1.18 J/m², against a bar of 0.45 and 1.44 for predicting no change", "least_change_taken_as_resolved": "1.45 J/m²"}, "contact potential": {"bar": "missed, with an error in a change of 0.41 eV, against a bar of 0.30 and 0.82 for predicting no change", "least_change_taken_as_resolved": "0.45 eV"}}}, "warnings": ["Nothing tests how far the two crystals would react in time, or whether this interface could be grown. Other faces, endings or oxygen contents can give very different values."], "caution": "Some of these results are doubtful; see the notes after them.", "substrate": {"formula": "ThIr5", "space_group": "P6/mmm", "lattice_lengths_A": [5.281, 5.281, 4.333], "face": "(11-21)", "cells_in_the_ending": 1, "outer_planes_before_relaxing": "ThIr₄, Ir at 1.1 Å, ThIr₄ at 2.3 Å", "on_the_relaxed_bare_face": "each element's outermost atom lies at a depth of 0.0 Å for Ir and 0.2 Å for Th", "bare_work_function_eV": 4.48}, "film": {"formula": "SrSn", "space_group": "Cmcm", "lattice_lengths_A": [5.071, 12.067, 4.5], "face": "(010)", "cells_in_the_ending": 1, "outer_planes_before_relaxing": "Sr, Sn at 0.7 Å, Sn at 2.6 Å", "on_the_relaxed_bare_face": "each element's outermost atom lies at a depth of 0.0 Å for Sr and 0.5 Å for Sn", "note": "The lattice lengths are the unstrained crystal's, and the bare levels the strained film's.", "bare_work_function_eV": 2.11}, "fit": "2 cells of SrSn(010) on 1 of ThIr₅(11-21), with [10-1] along [1-213], in 46.4 Å² and 52 atoms; the film is strained by +1.6% and +0.1% in the plane and −0.3% along its normal", "values": {"work_of_separation_J_per_m2": 2.4, "shortest_distance_across_A": 2.7, "contact_potential_eV": -2.38}, "standard_errors": {}, "definitions": {"work_of_separation_J_per_m2": "The energy to part the interface into two relaxed slabs, with the film still strained.", "shortest_distance_across_A": "The shortest distance between an atom of the substrate and one of the film.", "contact_potential_eV": "The film's work function less the substrate's, on the bare faces that join."}, "search": ["the learned potential PET-MAD, with D3's dispersion, relaxed 32 placings of 2 pairs of endings, and has a work of separation of 2.50 J/m² for this one", "ThIr₅ ends, before relaxing and in one cell of its face, in ThIr₄, Ir at 1.1 Å, ThIr₄ at 2.3 Å", "SrSn ends, before relaxing and in one cell of its face, in Sr, Sn at 0.7 Å, Sn at 2.6 Å"], "other_endings": ["in the same DFT with ThIr₅ ending in Ir, ThIr₄ at 1.1 Å, Ir at 2.3 Å, which ranks 0.39 J/m² behind: contact potential −2.74 eV and work of separation 2.05 J/m², with a bare work function of 4.85 eV for ThIr₅ and Sn–Ir nearest across (its joined cell's furthest atom, of Ir, moved 1.12 Å)"], "bonding": "shortest distance across 2.70 Å (Sn–Ir, the film's atom first); contacts within 1.17 times their covalent radii and 0.7 Å of both atoms' shortest: Sn–Ir 8.6 per nm² at 2.70–2.79 Å, Sr–Ir 15.1 per nm² at 3.01–3.27 Å, Sr–Th 4.3 per nm² at 3.53–3.76 Å", "structure": {"cell_A": [[6.831, 0.0, 0.0], [-0.707, 6.794, 0.0], [0.0, 0.0, 35.84]], "symbols": "Ir Th Ir Ir Ir Ir Ir Th Ir Ir Ir Ir Ir Th Ir Ir Ir Ir Ir Th Ir Ir Ir Ir Ir Th Ir Ir Ir Ir Ir Th Ir Ir Ir Ir Sr Sn Sn Sr Sr Sn Sn Sr Sr Sn Sn Sr Sr Sn Sn Sr", "substrate_atoms": 36, "positions_from_the_learned_potential_A": [[3.17, 3.31, 6.51], [5.37, 1.32, 7.26], [2.78, 5.74, 7.22], [0.7, 3.43, 7.23], [5.18, 4.46, 7.21], [2.22, 1.19, 7.22], [0.23, 5.95, 8.0], [2.66, 3.75, 9.63], [0.63, 1.58, 9.21], [4.61, 6.0, 9.21], [2.87, 0.22, 9.54], [6.2, 3.91, 9.54], [5.1, 1.56, 10.39], [-0.0, 6.16, 11.68], [4.79, 3.89, 11.68], [2.75, 1.63, 11.68], [0.35, 2.76, 11.68], [3.42, 6.16, 11.68], [2.39, 4.0, 12.81], [4.87, 1.76, 13.97], [1.98, 6.46, 13.81], [-0.1, 4.15, 13.82], [4.36, 5.3, 14.01], [1.3, 1.92, 14.01], [-0.39, 6.51, 15.05], [2.15, 4.22, 15.85], [0.25, 2.02, 16.48], [4.13, 6.33, 16.49], [2.59, 0.88, 16.08], [5.54, 4.14, 16.1], [4.57, 2.04, 17.23], [-0.2, 6.33, 17.93], [3.91, 4.45, 18.35], [2.11, 2.46, 18.34], [-0.33, 3.53, 18.54], [2.54, 6.76, 18.53], [2.1, 1.14, 29.33], [1.75, 4.54, 28.83], [0.22, 2.85, 26.88], [-0.14, 6.24, 26.18], [0.21, 2.83, 23.49], [-0.18, 6.29, 22.77], [2.05, 1.15, 20.73], [1.8, 4.54, 20.55], [5.16, 4.54, 29.33], [5.52, 1.15, 28.83], [3.28, 6.25, 26.88], [3.63, 2.84, 26.18], [3.31, 6.26, 23.49], [3.67, 2.83, 22.8], [5.19, 4.6, 20.74], [5.32, 1.33, 20.25]], "relaxed_positions_A": [[3.17, 3.31, 6.51], [5.37, 1.32, 7.26], [2.78, 5.74, 7.22], [0.7, 3.43, 7.23], [5.18, 4.46, 7.21], [2.22, 1.19, 7.22], [0.23, 5.95, 8.0], [2.66, 3.75, 9.63], [0.63, 1.58, 9.21], [4.61, 6.0, 9.21], [2.87, 0.22, 9.54], [6.2, 3.91, 9.54], [5.1, 1.56, 10.39], [0.0, 6.16, 11.68], [4.79, 3.89, 11.68], [2.75, 1.63, 11.68], [0.35, 2.76, 11.68], [3.42, 6.16, 11.68], [2.39, 4.0, 12.81], [4.89, 1.75, 13.93], [2.03, 6.42, 13.86], [-0.06, 4.11, 13.86], [4.4, 5.25, 14.0], [1.36, 1.87, 14.0], [-0.35, 6.47, 15.05], [2.18, 4.2, 15.92], [0.22, 2.0, 16.46], [4.15, 6.37, 16.46], [2.55, 0.86, 16.14], [5.54, 4.17, 16.14], [4.51, 2.1, 17.25], [-0.19, 6.33, 17.98], [3.97, 4.52, 18.38], [2.04, 2.38, 18.38], [-0.34, 3.49, 18.55], [2.61, 6.77, 18.55], [2.14, 1.13, 29.42], [1.79, 4.53, 28.92], [0.26, 2.84, 26.98], [-0.1, 6.23, 26.28], [0.27, 2.81, 23.54], [-0.13, 6.26, 22.82], [2.11, 1.14, 20.78], [1.83, 4.51, 20.57], [5.2, 4.53, 29.42], [5.56, 1.13, 28.92], [3.32, 6.23, 26.98], [3.67, 2.83, 26.28], [3.34, 6.23, 23.55], [3.72, 2.79, 22.87], [5.2, 4.56, 20.78], [5.37, 1.31, 20.3]], "largest_force_eV_per_A": 0.043}, "notes_on_the_results": {"warnings": ["In the joined cell, through much of the slab of ThIr₅, some distances between neighbours have changed by about 0.3 Å beyond any strain, so it may no longer have the structure that is named."]}, "run_times": ["structure search with the learned potential PET-MAD and D3 (52 atoms): 121 s on 16 vCPUs (AMD EPYC).", "r²SCAN+rVV10 relaxation of a slab in our DFT code, 4 runs (36 to 52 atoms): 225 to 652 s each on 16 vCPUs (Intel Xeon).", "r²SCAN+rVV10 single point of a slab in our DFT code, 4 runs (36 to 52 atoms): 68 to 321 s each on 16 vCPUs (Intel Xeon).", "r²SCAN+rVV10 relaxation of a slab in our DFT code (16 atoms): 78 s on 16 vCPUs (Intel Xeon).", "r²SCAN+rVV10 single point of a slab in our DFT code (16 atoms): 67 s on 16 vCPUs (Intel Xeon)."]}